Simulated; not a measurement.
{"formula": "CsLiCdP2O7", "space_group": "Pmc2_1", "property": "refractive index and optical absorption", "method": {"name": "r²SCAN by independent particles, moved to HSE06's gap, without excitons, local fields, phonons or spin–orbit coupling", "program": "dft", "known_error": "In our tests on 54 crystals with direct gaps over 1.2 eV, it missed the refractive index measured below the gap by 3% on average, while Abbe numbers were about a quarter too high, and absorption near the edge was often only half the measured."}, "notes": ["The remaining notes are on the crystal's structure and ground state.", "The gap in r²SCAN is typically 20 to 30% too narrow, by our tests."], "structure": {"cell": {"a": 12.69, "b": 5.341, "c": 10.612}, "sites": [["Cs", "2a", 0, 0.0204, 0], ["Cs", "2b", 0.5, 0.4758, 0.2561], ["Li", "4c", 0.25, 0.479, 0.0134], ["Cd", "4c", 0.249, 0.0845, 0.7238], ["P", "4c", 0.1178, 0.4683, 0.2558], ["P", "4c", 0.3817, 0.0122, 0.498], ["O", "2a", 0, 0.4534, 0.8007], ["O", "2b", 0.5, 0.0637, 0.0414], ["O", "4c", 0.1202, 0.1848, 0.2571], ["O", "4c", 0.1379, 0.4106, 0.6278], ["O", "4c", 0.1894, 0.4064, 0.8527], ["O", "4c", 0.3123, 0.1735, 0.0694], ["O", "4c", 0.3594, 0.2746, 0.5469], ["O", "4c", 0.379, 0.0144, 0.8558]], "relaxed_in": "r²SCAN", "starting_structure": "a calculated one from the Materials Cloud three-dimensional crystals database, as copied in the data set Massive Atomic Diversity"}, "values": {"refractive_index_at_long_wavelengths": 1.6, "electronic_permittivity": 2.57, "refractive_index_at_589_nm": 1.62, "refractive_index_at_589_nm_by_polarisation": {"along a": 1.61, "along b": 1.62, "along c": 1.62}, "birefringence_at_long_wavelengths": 0.008, "birefringence_at_589_nm": 0.008, "abbe_number": 69, "onset_of_direct_absorption_at_1_per_μm_eV": 6.59, "onset_above_band_gap_eV": 0.96, "onset_of_direct_absorption_at_10_per_μm_eV": 7.3, "direct_absorption_at_589_nm_per_μm": 0, "efficiency_of_an_ideal_solar_cell_0.5_μm_thick_by_direct_absorption_percent": 0.0}, "ground_state": {"method": "r²SCAN", "program": "dft", "energy_above_hull_meV_per_atom": 0, "magnetic_order": "none"}, "notes_on_the_results": {"notes": ["Every transition is moved up by 1.15 eV, which makes the least direct gap 5.67 eV, as in HSE06. The band gap in HSE06 is 5.63 eV, and without phonons nothing is absorbed between the two.", "The transition across r²SCAN's least direct gap, at Γ, is forbidden or nearly so: its Kane energy 2|p|²/m is under 0.01 eV. The first transition at that point whose mean Kane energy is 1 eV or more lies 1.42 eV higher.", "Direct absorption that is under 1 per μm, but can still matter in a thick piece, begins at the least direct gap of 5.67 eV.", "Some polarisation reaches 1 per μm at 6.51 eV, and at 6.65 eV all of them do, a spread of 0.14 eV. By axis, it is first reached at 6.65 eV along a, 6.51 eV along b and 6.53 eV along c.", "Up to 13 eV, the mean ε₂, smoothed by 0.1 eV, has a peak of 2.6 at 12.6 eV.", "The onsets share the error of HSE06's gap. In our tests on crystals other than halides to which it gave 4 to 6 eV, HSE06 missed 14 measured band gaps by 0.4 eV on average, nearly always too narrow, and 28 edges of absorption by as much, either way."]}, "run_times": {"this_property": ["HSE06 single point with band energies (48 atoms, 8 k-points, bands at 5 k-points): 44 s on 32 vCPUs (AMD EPYC).", "r²SCAN single point with independent-particle optics (48 atoms, 36 k-points, 18-point k-mesh for the optics, 318 bands, k·p interpolation between the k-points): 88 s on 16 vCPUs (AMD EPYC).", "r²SCAN single point with independent-particle optics (48 atoms, 36 k-points, 1 k-point for the optics, 93 empty bands): 61 s on 16 vCPUs (AMD EPYC).", "Together these used 63 vCPU-minutes."]}}